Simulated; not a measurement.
{"formula": "Ti2VO5", "space_group": "C2/c", "property": "surface energy and band edges", "of": {"face": "(1 0 0)", "termination": "half a plane of VO, with O at 0.80 Å beneath it as cut"}, "method": {"name": "r²SCAN+U (U = 1.4 eV on Ti and 1 eV on V) on a slab", "program": "dft", "known_error": "Magnets with a gap are untested, and on ten faces of other crystals ionisation energies were on average 0.8 eV too low in r²SCAN and 0.4 eV off in HSE06, and up to 1.7 and 1.1 too low. No slab in those tests had a U."}, "notes": ["The slab was started in the crystal's magnetic order, and no other was tried at the face.", "The moments are sizes, for each element's outermost atoms, however deep those lie. Each is within a sphere whose radius is about 0.4 of its atom's shortest bond, so a change in that bond at the face changes the value by that alone.", "The cut leaves half of one plane on each side, and a face that ends in a whole plane can have very different values.", "The cut breaks 16.5 Ti–O (2.00 to 2.23 Å) and 11.0 V–O (2.09 to 2.10 Å) bonds per nm², for the two new faces together.", "With a U, the d or f electrons at a face may have several states, and no other was sought.", "The slab is bare and stoichiometric. A learned potential (PET-OMat) chose its cut and starting positions, from which r²SCAN+U relaxed it, with its middle held. A reconstruction may have been missed.", "The remaining notes are on the crystal's structure and ground state.", "In our tests on oxides, the gap in r²SCAN with a U missed measured ones by 0.5 eV on average, and was about as often too wide as too narrow.", "r²SCAN+U can choose the wrong magnetic order, or give one to a crystal that really has none."], "structure": {"cell": {"a": 10.082, "b": 5.119, "c": 7.095, "beta": 110.76}, "sites": [["Ti", "8f", 0.1321, 0.4853, 0.2159], ["V", "4a", 0, 0, 0], ["O", "4e", 0, 0.2132, 0.25], ["O", "8f", 0.0845, 0.3533, 0.9427], ["O", "8f", 0.1953, 0.1714, 0.6639]], "relaxed_in": "r²SCAN+U (U = 1.4 eV on Ti and 1 eV on V)", "starting_structure": "a calculated one from the Open Quantum Materials Database", "slab": {"atoms": 160, "thickness_A": 23.6, "surface_cell": {"a": 7.1, "b": 10.24, "gamma": 90.0}}}, "values": {"surface_energy_J_per_m2": 1.39, "ionisation_energy_eV": 4.22, "electron_affinity_eV": 3.62, "gap_at_face_eV": 0.6, "tensile_surface_stress_averaged_over_directions_N_per_m": 1.3, "outer_atoms_move_out_from_slab_middle_A": {"O": -0.03, "V": -0.34}, "moment_within_spheres_of_topmost_atoms_μB": {"V": 2.03}, "their_moment_within_spheres_in_the_crystal_μB": {"V": 2.01}}, "ground_state": {"method": "r²SCAN+U", "program": "dft", "energy_above_hull_meV_per_atom": 11, "magnetic_order": "antiferromagnetic"}, "notes_on_the_results": {"notes": ["A calculation of the band edges in HSE06 failed.", "Another cut of this face gives 1.29 J/m², as the mean of its two sides."]}, "run_times": {"this_property": ["The learned potential PET-OMat, first guess at the structure, which DFT may not use (32 atoms): 8 s on 4 vCPUs (Intel Xeon).", "The learned potential PET-OMat, screening and relaxations of candidate slabs, 5 runs: from 8 s (at most 96 atoms) to 7.5 min (at most 200 atoms, 7 faces) on 16 vCPUs, summing to 16 min.", "r²SCAN+U single point, 17 runs (spin-polarised): from 28 s (32 atoms, 96 k-points) to 12 min (160 atoms, 12 k-points, cell with vacuum) on 16 vCPUs (AMD EPYC), summing to 67 min.", "r²SCAN+U single point, 2 runs (spin-polarised, cell with vacuum): 7.0 min (96 atoms, 60 k-points) and 7.5 min (192 atoms, 9 k-points) on 32 vCPUs (AMD EPYC).", "r²SCAN+U relaxation in a fixed cell, 5 runs (spin-polarised, cell with vacuum): from 5.6 min (64 atoms, 12 k-points, 9 steps) to 8.9 min (96 atoms, 12 k-points, 8 steps) on 16 vCPUs (AMD EPYC), summing to 36 min.", "r²SCAN+U relaxation in a fixed cell, 3 runs (spin-polarised, cell with vacuum): from 6.9 min (160 atoms, 12 k-points, 5 steps) to 18 min (160 atoms, 12 k-points, 6 steps) on 32 vCPUs (AMD EPYC), summing to 37 min.", "r²SCAN+U single point with band energies, 5 runs (spin-polarised): from 13 s (32 atoms, 24 k-points, bands at 1 k-point) to 29 min (160 atoms, 12 k-points, bands at 17 k-points, cell with vacuum) on 16 vCPUs (AMD EPYC), summing to 55 min.", "r²SCAN+U single point with band energies (192 atoms, 9 k-points, bands at 14 k-points, spin-polarised, cell with vacuum): 13 min on 32 vCPUs (AMD EPYC).", "HSE06 single point with band energies (32 atoms, 24 k-points, bands at 6 k-points, spin-polarised): 88 s on 16 vCPUs (AMD EPYC).", "HSE06 single point, 2 runs (spin-polarised, cell with vacuum): 2.4 h (96 atoms, 6 k-points) and 7.1 h (128 atoms, 4 k-points) on 32 vCPUs.", "HSE06 single point (64 atoms, 6 k-points, spin-polarised, cell with vacuum): 2.2 h on 16 vCPUs (AMD EPYC).", "HSE06 single point, unfinished (96 atoms, 6 k-points, spin-polarised, cell with vacuum): 20 h on 32 vCPUs (AMD EPYC).", "Together these used 1059 vCPU-hours.", "These runs were for 4 cuts of its faces together."]}}